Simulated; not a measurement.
{"formula": "CuMnSe2", "space_group": "P-4m2", "property": "magnetocrystalline anisotropy and orbital moments", "method": {"name": "r²SCAN with spin–orbit coupling, in the projected form, by second variation, summed by tetrahedra", "program": "dft", "known_error": "On 20 ferromagnetic metals in our tests, given their measured structures and orders, it had the measured easy direction for 16 and the anisotropy constant within a factor of two for 10, but another order can reverse its sign. r²SCAN has no unique form for spins that can tilt. On 60 random magnets with small cells, in the DFT code but with smearing, older PAW data and coarser k-meshes, the spin–orbit part in its multicollinear form, which we trust less, differed from the projected form's by a median of 21%, and had the other sign for 6. In the projected form, second variation came within 10% of self-consistent runs for 56 of the 58 of those that had both."}, "notes": ["The anisotropy is for 0 K, and includes the dipolar energy. We haven't tested the orbital moments against measurements.", "The remaining notes are on the crystal's structure and ground state.", "Without a U, r²SCAN can turn an insulating sulfide or selenide with moments into a metal, as r²SCAN did GaV₄S₈ in our tests, though most such metals had no gap in HSE06 either.", "r²SCAN can give a metal moments that are too large, or that the real one lacks, and can choose the wrong order."], "caution": "The crystal's structure or ground state is in some doubt; see the notes after the results.", "values": {"anisotropy_constant_MJ_per_m3": -0.37, "anisotropy_energy_meV_per_magnetic_atom": -0.21, "easy_plane_at_right_angles_to": "c", "direction_is_clear_of_the_k_point_error": true, "field_that_turns_it_out_of_the_plane_T": 1.8, "spin_magnetisation_T": 0.52, "orbital_moments_μB": {"spins along c": {"Cu": 0.016, "Mn": 0.018, "Se": 0.01}, "spins along [110]": {"Cu": 0.017, "Mn": 0.018, "Se": 0.011}}}, "structure": {"cell": {"a": 3.99, "c": 5.579}, "sites": [["Cu", "1a", 0, 0, 0], ["Mn", "1c", 0.5, 0.5, 0.5], ["Se", "2g", 0, 0.5, 0.2368]], "relaxed_in": "r²SCAN", "starting_structure": "a calculated one from the Alexandria database"}, "ground_state": {"method": "r²SCAN", "program": "dft", "energy_above_hull_meV_per_atom": 30, "magnetic_order": "ferromagnetic"}, "notes_on_the_results": {"notes": ["Spin–orbit coupling is added to the collinear state by second variation. In r²SCAN the spin moments within atomic spheres are Cu −0.22, Mn 4.06, Se −0.10 μB.", "The spins lie in the plane at right angles to c. Along c they cost 0.206 meV per magnetic atom more, so K = −0.371 MJ/m³, to within about 0.054 from the k-points and how they are summed.", "In meV per magnetic atom, the energy along [110] less that along c is made of −0.161 from spin–orbit coupling in second variation with smearing, −0.008 from removing the smearing and −0.037 from the dipolar fields between the atoms (without a sample's shape). Half the change in each element's spin–orbit energy is Cu −0.075, Mn +0.026, Se −0.112. That splits what two elements cause together equally between them, and would add up to the first part if second order were exact.", "Orbital moments are means over a site's atoms, projected on orthogonalised (Löwdin) atomic orbitals, in second variation, and positive where parallel to the atom's spin.", "As a magnet it has no easy axis, and so no magnetic hardness.", "The dipolar part is summed over the spin density of the run without spin–orbit coupling. It leaves out each atom's field on itself, taking an atom to be all the points that lie nearest to it.", "In its projected form, r²SCAN sees the spin density only along the direction that is being tested, so a tilt of the spins away from that direction has no exchange field.", "The finest k-mesh has 13,500 points. The directions' energies are summed on it by tetrahedra, which have no smearing but converge more slowly with the k-mesh. The density, the spin and orbital moments and the elements' shares have a Gaussian smearing of 0.1 eV. The PAW data and the cutoff, of 528 eV, are the defaults of the DFT code.", "The remaining notes are on the crystal's structure and ground state.", "The Mn ions lie on a symmetry axis and, by a rough count from the net moment, may have their d level partly filled, and no run started from a Jahn–Teller distortion that alternates from ion to ion. So r²SCAN could have missed a gap that needs such a distortion, or an order of the orbitals or charges."]}, "run_times": {"this_property": ["r²SCAN single point (4 atoms, 500 k-points, spin-polarised): 12 s on 4 vCPUs (Intel Xeon).", "NumPy and SciPy, dipolar sum over the spin density: 1 s on 4 vCPUs (Intel Xeon).", "r²SCAN single point with force-theorem magnetic anisotropy, continued from the converged state, 2 runs (4 atoms, 500 k-points, spin-polarised): 80 s (4,000-point k-mesh for the non-self-consistent bands) and 2.8 min (13,500-point k-mesh for the non-self-consistent bands) on 4 vCPUs (Intel Xeon).", "Together these used 18 vCPU-minutes."]}}